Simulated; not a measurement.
{"formula": "CdIBr2", "space_group": "P-1", "property": "spin–orbit splittings at the band edges", "method": {"name": "r²SCAN with spin–orbit coupling", "program": "dft", "known_error": "In our tests on 11 semiconductors with no atom heavier than tellurium, r²SCAN's split-off energies were typically 5% under the measured ones (in Carrier and Wei, arXiv:cond-mat/0403409), while its gaps are usually too narrow, and its spin splittings have had only one test against measurement (Sakano et al., arXiv:1205.3005)."}, "notes": ["The bands, and so the gap, were made self-consistent with spin–orbit coupling, with no atom moved.", "The crystal has an inversion, which with time reversal keeps every level twofold, so no band's spins are split.", "Coordinates of k are in the reciprocal axes of the conventional cell."], "caution": "The crystal's structure or ground state is in some doubt; see the notes after the results.", "values": {"r²SCAN_gap_without_the_coupling_eV": 1.08, "r²SCAN_gap_with_the_coupling_eV": 0.99, "valence_top_at": "zone-boundary point k = (0, 0.5, −0.5)", "conduction_bottom_at": "zone-boundary point k = (0, 0.5, 0)", "valence_spin_splitting_meV": 0, "valence_spin_splitting_coefficient_α_eV_Å": 0, "conduction_spin_splitting_meV": 0, "conduction_spin_splitting_coefficient_α_eV_Å": 0}, "structure": {"cell": {"a": 4.072, "b": 6.729, "c": 10.227, "alpha": 97.69, "beta": 95.62, "gamma": 90.03}, "sites": [["Cd", "2i", 0.2484, 0.2499, 0.001], ["I", "2i", 0.1089, 0.8159, 0.515], ["Br", "2i", 0.214, 0.5513, 0.8433], ["Br", "2i", 0.2899, 0.9451, 0.1545]], "relaxed_in": "r²SCAN+rVV10", "starting_structure": "a calculated one from the Alexandria database"}, "ground_state": {"method": "r²SCAN+rVV10", "program": "dft", "energy_above_hull_meV_per_atom": 60, "magnetic_order": "none"}, "notes_on_the_results": {"notes": ["Without the coupling, neither edge is a threefold level that lies clear of the other bands, so no split-off energy is given.", "The remaining notes are on the crystal's structure and ground state.", "At its size, the gap in r²SCAN+rVV10 is typically 20 to 40% too narrow, by our tests, and can be under half the real one."]}, "run_times": {"this_property": ["r²SCAN single point (8 atoms, 36 k-points): 12 s on 4 vCPUs (Intel Xeon).", "r²SCAN single point (8 atoms, 144 k-points): 17 s on 16 vCPUs (Intel Xeon).", "r²SCAN single point with band energies (8 atoms, 36 k-points, bands at 123 k-points): 8 s on 16 vCPUs (Intel Xeon).", "r²SCAN single point with band energies (8 atoms, 36 k-points, bands at 47 k-points): 25 s on 4 vCPUs (Intel Xeon).", "r²SCAN+SOC single point with band energies (8 atoms, 36 k-points, with a search for the band edges over many further k-points): 19 s on 16 vCPUs (Intel Xeon).", "Together these used 14 vCPU-minutes."]}}